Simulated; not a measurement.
{"material": "amorphous SiO₂/largely crystalline HfO₂ with an oxide layer of 50% Sc and 50% Sr", "family": "dipole layers between amorphous silica and largely crystalline hafnia", "design": {"dopant": "Sr", "codopant": "Sc", "share": 50}, "added_cations_1e14_per_cm2": {"Sc": 3.63, "Sr": 3.63}, "method": "Learned potentials made this structure. NEP89 quenched the two films, and PET-MAD relaxed them, and then, with every mass set to 25 u, melted the middle of the stack at 5000 K, held it at 3200 K for 4.5 ps, cooled it to 1400 K in 9 ps and then to 100 K, and relaxed it. r²SCAN at 500 eV (PAW, Γ point, dipole correction) then relaxed it for up to 12 steps, towards 0.12 eV/Å. Atoms tagged 0 stayed where the potentials put them, and those tagged 2 moved as one body. The undoped stacks' and crystalline oxides' values were calculated beforehand in the DFT code, with the same PAW files. A threshold shift is the vacuum step of a blank, which is the same stack with a layer of HfO₂, less this stack's.", "check_against_measurements": "This method missed its check: for six elements, differences between mean shifts were 0.32 V off, where 0.25 was allowed and predicting no change gives 0.44. That supports a large change's direction, and not its size. The other quantities are unchecked. Measured with Sc alone, in other stacks: −0.05 V for a whole film of its oxide, with fixed charge taken out (Adachi et al., ECS Transactions 11(4), 157, 2007). Measured with Sr alone, in other stacks: the most negative of five caps of unknown dose (Kirsch et al., Applied Physics Letters, 2008), whose shifts were 0.25 to 0.6 V in size (Sivasubramani et al., VLSI Symposium 2007).", "limits": "There is no silicon channel, gate metal or fixed charge, and the layer was put at the interface by hand. The potentials have no explicit long-range electrostatics. PET-MAD's energies favour large dipoles more than r²SCAN's do, so it probably exaggerates differences between layers. The slab's free faces can set its gap. The melt's height is fixed by an assumed volume for each oxide, which the added thickness mostly repeats.", "note": "This is one small glass. Its step scatters from glass to glass by 0.6 to 1.2 V, depending on the layer, so only the mean of many is a prediction. A state's shares are as the DFT code divides it among the atoms, and another division would give other shares.", "zero_of_the_shifts": "The blank only adds HfO₂ to HfO₂, which should shift nothing, yet its vacuum step lies 0.26 ± 0.05 V from that of the stack with no layer, for an unknown cause. So the zero of these shifts is unsure by about that much, and those from the blank were mostly more negative than the measured ones.", "threshold_shift_of_all_cells_V": {"mean": -0.715, "standard_error": 0.079, "cells": 128, "mean_from_the_stack_with_no_layer": -0.45}, "r2SCAN": {"vacuum_step_hafnia_less_silica_eV": -1.931, "slab_gap_eV": 3.578, "highest_filled_state_shares": {"O": 0.95, "Si": 0.02, "Hf": 0.0, "Sc": 0.02, "Sr": 0.01}, "lowest_empty_state_shares": {"O": 0.4, "Si": 0.0, "Hf": 0.6, "Sc": 0.0, "Sr": 0.0}, "threshold_shift_V": 0.548, "largest_force_left_eV_per_angstrom": 0.077, "dopants": {"Sc": {"effective_coordination_number": 4.28, "oxygen_bond_angstrom": 2.031, "share_of_its_oxygens_on_Si": 0.62, "share_of_its_oxygens_on_Hf": 0.25}, "Sr": {"effective_coordination_number": 4.59, "oxygen_bond_angstrom": 2.518, "share_of_its_oxygens_on_Si": 0.56, "share_of_its_oxygens_on_Hf": 0.38}}, "Si_O_Si_bridges": 40, "oxygens_on_one_Si": 16, "O_O_bonds": 0}, "structure_from_the_learned_potentials": {"cell_angstrom": [10.5, 10.5, 29.0], "elements": "O O O O O O O O Si O Si O O O Si O Si O O Si O Si O O Si Si Si O O O Si O O O Si O Si O O O Si O O O O O O O O Si Si Si Si O Si O O O O Si O O Si O Si O Si O O O Si Si Hf O O Hf Hf O O O O Hf O O O O O Hf O Hf O O O O Hf O O Hf O Hf O Hf O O O O O O Hf O O O O Hf Hf Hf O Hf O O Hf O O O Hf O Hf O O O Hf Hf O O Hf O Hf O O O Hf O Hf O Sc Sr O O Sc O O O Sr O O O Sc O Sr O Sr Sc", "tags": "001010101101101100101000000111100101010101101000101000101111001110101011212122221212212111121121211212122211222212112122112122122122112111121211111111111111111111", "positions_angstrom": [[5.346, 7.885, 5.57], [6.791, 5.822, 5.971], [7.869, 1.946, 10.299], [0.037, 2.566, 6.786], [8.619, 7.792, 11.741], [3.437, 4.273, 8.205], [6.651, 5.661, 12.708], [1.665, 0.792, 5.818], [5.787, 9.368, 15.42], [6.251, 8.351, 12.308], [1.586, 2.216, 6.58], [7.48, 4.823, 10.23], [1.744, 10.169, 10.707], [2.336, 8.826, 7.316], [8.308, 0.641, 9.48], [3.063, 3.776, 12.214], [7.77, 0.373, 6.419], [4.191, 5.452, 5.946], [8.24, 3.539, 12.581], [1.474, 7.513, 7.793], [4.233, 1.642, 12.907], [8.383, 5.905, 6.24], [7.542, 0.557, 8.014], [5.347, 9.317, 7.766], [9.937, 8.491, 6.03], [5.214, 8.133, 8.881], [2.143, 9.734, 5.955], [1.111, 2.18, 11.251], [8.463, 2.881, 15.484], [3.839, 8.432, 9.724], [0.447, 0.68, 10.949], [5.153, 6.782, 7.966], [8.458, 3.424, 8.105], [0.72, 3.4, 13.501], [2.932, 2.97, 9.02], [4.318, 10.098, 11.564], [5.375, 6.476, 6.368], [1.024, 5.179, 11.605], [8.534, 5.994, 7.865], [4.722, 9.767, 14.215], [9.028, 3.075, 6.607], [2.623, 8.075, 12.034], [9.962, 5.022, 9.621], [8.937, 9.77, 6.12], [1.724, 3.92, 9.662], [9.098, 7.178, 5.493], [3.725, 9.862, 5.514], [1.899, 6.135, 7.013], [9.986, 0.582, 9.573], [8.52, 4.809, 8.975], [7.304, 8.509, 11.081], [2.922, 4.879, 6.774], [5.168, 9.394, 6.138], [10.449, 7.977, 7.484], [7.697, 3.457, 16.774], [0.84, 8.941, 5.251], [6.523, 7.886, 9.776], [9.944, 0.478, 12.214], [7.766, 9.964, 10.491], [1.422, 3.586, 12.057], [6.382, 10.398, 5.705], [2.355, 1.893, 7.966], [3.078, 9.201, 11.004], [3.879, 2.362, 10.172], [5.068, 0.17, 12.886], [8.192, 1.866, 5.91], [4.263, 2.773, 11.731], [2.261, 3.598, 5.982], [1.445, 6.796, 9.333], [8.988, 4.465, 5.755], [0.971, 5.337, 9.952], [7.082, 4.406, 11.783], [3.964, 2.395, 23.324], [1.088, 5.928, 18.265], [2.675, 4.148, 23.694], [5.626, 7.957, 18.361], [1.299, 4.147, 22.224], [0.176, 9.397, 21.928], [7.956, 5.89, 21.733], [7.951, 9.392, 21.733], [0.671, 4.273, 16.162], [3.961, 9.395, 23.325], [6.392, 6.086, 18.253], [5.43, 5.896, 21.926], [5.115, 7.645, 23.745], [6.168, 3.918, 16.571], [2.703, 9.395, 21.741], [8.426, 2.284, 19.711], [0.727, 7.449, 16.134], [5.251, 4.381, 18.301], [9.223, 6.065, 14.087], [7.921, 7.644, 23.686], [1.5, 4.073, 20.019], [7.068, 9.426, 18.138], [1.298, 7.648, 22.226], [3.587, 5.372, 17.669], [2.67, 0.645, 23.696], [2.892, 9.245, 19.696], [1.514, 7.684, 20.074], [3.966, 5.895, 23.322], [6.869, 0.76, 20.036], [6.55, 4.147, 22.219], [1.784, 9.373, 18.068], [10.361, 7.648, 23.749], [5.117, 4.146, 23.747], [2.673, 7.648, 23.697], [7.406, 2.176, 17.866], [9.363, 4.195, 19.867], [9.209, 9.395, 23.317], [2.706, 5.899, 21.741], [0.179, 2.398, 21.928], [5.425, 9.398, 21.929], [1.809, 2.498, 17.987], [9.211, 2.396, 23.318], [5.893, 0.746, 18.179], [0.556, 0.646, 18.163], [5.112, 0.647, 23.749], [2.929, 2.573, 19.651], [7.919, 0.648, 23.682], [10.36, 0.646, 23.746], [0.391, 7.886, 17.991], [2.605, 6.048, 14.38], [7.922, 4.149, 23.695], [9.245, 7.386, 19.204], [6.542, 0.647, 22.217], [7.953, 2.404, 21.734], [8.385, 9.296, 19.616], [0.182, 5.898, 21.933], [10.364, 4.145, 23.748], [1.961, 0.674, 19.98], [1.296, 0.647, 22.224], [9.211, 5.894, 23.32], [0.532, 0.745, 16.222], [5.113, 8.288, 16.446], [6.545, 7.647, 22.216], [3.996, 7.466, 19.473], [2.688, 5.857, 19.57], [9.498, 0.531, 19.945], [9.808, 2.241, 18.191], [2.704, 2.393, 21.742], [8.017, 5.72, 19.537], [5.427, 2.398, 21.928], [0.211, 4.016, 18.16], [4.007, 4.309, 19.971], [9.529, 4.195, 14.306], [8.655, 0.198, 15.806], [6.868, 7.73, 20.124], [6.037, 0.31, 16.206], [7.688, 7.26, 13.441], [6.612, 0.612, 12.926], [5.675, 3.536, 11.685], [6.74, 4.076, 19.945], [2.002, 2.326, 15.357], [9.681, 9.554, 17.906], [4.586, 2.291, 18.453], [8.61, 4.61, 17.539], [8.166, 1.487, 12.14], [4.577, 9.888, 18.866], [0.75, 7.276, 13.311], [7.222, 8.768, 14.918], [4.286, 6.527, 12.766], [2.001, 5.87, 16.15]]}, "structure_after_r2SCAN": {"cell_angstrom": [10.5, 10.5, 29.0], "elements": "O O O O O O O O Si O Si O O O Si O Si O O Si O Si O O Si Si Si O O O Si O O O Si O Si O O O Si O O O O O O O O Si Si Si Si O Si O O O O Si O O Si O Si O Si O O O Si Si Hf O O Hf Hf O O O O Hf O O O O O Hf O Hf O O O O Hf O O Hf O Hf O Hf O O O O O O Hf O O O O Hf Hf Hf O Hf O O Hf O O O Hf O Hf O O O Hf Hf O O Hf O Hf O O O Hf O Hf O Sc Sr O O Sc O O O Sr O O O Sc O Sr O Sr Sc", "tags": "001010101101101100101000000111100101010101101000101000101111001110101011212122221212212111121121211212122211222212112122112122122122112111121211111111111111111111", "positions_angstrom": [[5.346, 7.885, 5.57], [6.791, 5.822, 5.971], [7.922, 1.974, 10.258], [0.037, 2.566, 6.786], [8.632, 7.811, 11.692], [3.437, 4.273, 8.205], [6.593, 5.667, 12.632], [1.665, 0.792, 5.818], [5.709, 9.338, 15.21], [6.243, 8.368, 12.224], [1.586, 2.216, 6.58], [7.458, 4.86, 10.193], [1.754, 10.166, 10.578], [2.336, 8.826, 7.316], [8.321, 0.646, 9.453], [3.049, 3.764, 12.14], [7.77, 0.373, 6.419], [4.191, 5.452, 5.946], [8.234, 3.572, 12.484], [1.474, 7.513, 7.793], [4.226, 1.636, 12.853], [8.383, 5.905, 6.24], [7.542, 0.557, 8.014], [5.347, 9.317, 7.766], [9.937, 8.491, 6.03], [5.214, 8.133, 8.881], [2.143, 9.734, 5.955], [1.134, 2.146, 11.099], [8.377, 2.853, 15.212], [3.836, 8.366, 9.72], [0.456, 0.663, 10.848], [5.153, 6.782, 7.966], [8.458, 3.424, 8.105], [0.665, 3.35, 13.278], [2.932, 2.97, 9.02], [4.36, 10.174, 11.385], [5.375, 6.476, 6.368], [1.016, 5.248, 11.583], [8.534, 5.994, 7.865], [4.66, 9.715, 14.004], [9.028, 3.075, 6.607], [2.634, 8.198, 12.038], [9.985, 4.973, 9.589], [8.937, 9.77, 6.12], [1.795, 3.97, 9.764], [9.098, 7.178, 5.493], [3.725, 9.862, 5.514], [1.899, 6.135, 7.013], [9.988, 0.552, 9.487], [8.52, 4.809, 8.975], [7.322, 8.533, 11.031], [2.922, 4.879, 6.774], [5.168, 9.394, 6.138], [10.449, 7.977, 7.484], [7.577, 3.464, 16.459], [0.84, 8.941, 5.251], [6.564, 7.917, 9.717], [9.97, 0.478, 12.134], [7.768, 10.009, 10.492], [1.417, 3.596, 11.866], [6.382, 10.398, 5.705], [2.355, 1.893, 7.966], [3.093, 9.244, 10.938], [3.9, 2.342, 10.13], [5.079, 0.18, 12.752], [8.192, 1.866, 5.91], [4.26, 2.77, 11.682], [2.261, 3.598, 5.982], [1.436, 6.83, 9.334], [8.988, 4.465, 5.755], [0.964, 5.386, 9.945], [7.054, 4.416, 11.728], [3.88, 2.407, 23.001], [0.981, 5.934, 17.952], [2.591, 4.16, 23.371], [5.52, 7.96, 18.101], [1.214, 4.159, 21.902], [0.092, 9.409, 21.605], [7.872, 5.902, 21.411], [7.866, 9.404, 21.41], [0.552, 4.268, 15.858], [3.876, 9.407, 23.002], [6.28, 6.09, 17.963], [5.345, 5.908, 21.604], [5.03, 7.657, 23.423], [6.058, 3.949, 16.233], [2.618, 9.407, 21.419], [8.322, 2.303, 19.391], [0.665, 7.475, 15.825], [5.157, 4.381, 17.994], [9.196, 6.083, 13.96], [7.836, 7.656, 23.363], [1.398, 4.078, 19.702], [6.95, 9.441, 17.854], [1.213, 7.66, 21.903], [3.488, 5.377, 17.368], [2.585, 0.657, 23.373], [2.773, 9.262, 19.372], [1.404, 7.696, 19.754], [3.882, 5.907, 22.999], [6.767, 0.776, 19.733], [6.465, 4.158, 21.896], [1.673, 9.387, 17.746], [10.277, 7.66, 23.427], [5.032, 4.158, 23.424], [2.588, 7.66, 23.375], [7.27, 2.21, 17.569], [9.262, 4.209, 19.544], [9.125, 9.407, 22.994], [2.622, 5.911, 21.418], [0.094, 2.409, 21.605], [5.341, 9.409, 21.606], [1.701, 2.507, 17.663], [9.127, 2.408, 22.995], [5.778, 0.76, 17.898], [0.444, 0.659, 17.839], [5.028, 0.658, 23.426], [2.816, 2.584, 19.323], [7.835, 0.66, 23.359], [10.275, 0.658, 23.423], [0.284, 7.899, 17.662], [2.526, 6.022, 14.133], [7.838, 4.16, 23.372], [9.134, 7.385, 18.871], [6.458, 0.659, 21.894], [7.869, 2.416, 21.411], [8.29, 9.308, 19.292], [0.097, 5.91, 21.61], [10.279, 4.156, 23.425], [1.843, 0.69, 19.67], [1.212, 0.659, 21.901], [9.126, 5.906, 22.997], [0.425, 0.749, 15.911], [4.997, 8.261, 16.201], [6.461, 7.659, 21.893], [3.875, 7.48, 19.174], [2.583, 5.865, 19.248], [9.389, 0.546, 19.626], [9.688, 2.251, 17.865], [2.62, 2.405, 21.42], [7.922, 5.733, 19.212], [5.342, 2.409, 21.606], [0.105, 4.019, 17.842], [3.903, 4.318, 19.655], [9.557, 4.22, 14.165], [8.542, 0.251, 15.477], [6.782, 7.738, 19.817], [5.915, 0.306, 15.95], [7.651, 7.233, 13.368], [6.619, 0.632, 12.879], [5.674, 3.517, 11.627], [6.642, 4.082, 19.636], [1.962, 2.274, 15.037], [9.566, 9.566, 17.589], [4.47, 2.3, 18.142], [8.493, 4.621, 17.22], [8.19, 1.52, 12.089], [4.468, 9.901, 18.582], [0.662, 7.378, 13.138], [7.169, 8.75, 14.79], [4.234, 6.535, 12.598], [1.923, 5.861, 15.871]]}, "run_times": ["melt and quench of 2 cells with the learned potential PET-MAD, 64 runs (162 atoms): 1,805 to 4,701 s each on 4 vCPUs (AMD EPYC, Intel Xeon).", "r²SCAN relaxation, 128 runs (162 atoms): 118 to 1,779 s each on 16 vCPUs (AMD EPYC, Intel Xeon).", "HSE06 single point, 4 runs (162 atoms): 430 to 992 s each on 16 vCPUs (AMD EPYC, Intel Xeon)."]}